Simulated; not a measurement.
{"formula": "Ba3(AsO4)2", "space_group": "R-3m", "property": "refractive index and optical absorption", "method": {"name": "r²SCAN by independent particles, moved to HSE06's gap, without excitons, local fields, phonons or spin–orbit coupling", "program": "dft", "known_error": "In our tests on 54 crystals with direct gaps over 1.2 eV, it missed the refractive index measured below the gap by 3% on average, while Abbe numbers were about a quarter too high, and absorption near the edge was often only half the measured."}, "notes": ["The onsets share the error of HSE06's gap. In our tests on 19 crystals other than halides to which it gave over 6 eV, HSE06 missed the measured gap, mostly an edge of absorption, by 0.65 eV on average, and was usually too narrow.", "The remaining notes are on the crystal's structure and ground state.", "The gap in r²SCAN is typically 20 to 30% too narrow, by our tests."], "structure": {"cell": {"a": 5.783, "c": 21.293}, "sites": [["Ba", "3a", 0, 0, 0], ["Ba", "6c", 0, 0, 0.2061], ["As", "6c", 0, 0, 0.4071], ["O", "6c", 0, 0, 0.3279], ["O", "18h", 0.1595, 0.8405, 0.5659]], "relaxed_in": "r²SCAN", "starting_structure": "a measured one from the Crystallography Open Database"}, "values": {"refractive_index_at_long_wavelengths": 1.79, "electronic_permittivity": 3.22, "refractive_index_at_589_nm": 1.81, "refractive_index_at_589_nm_by_polarisation": {"across c": 1.81, "along c": 1.82}, "birefringence_at_long_wavelengths": 0.013, "birefringence_at_589_nm": 0.013, "abbe_number": 55, "onset_of_direct_absorption_at_1_per_μm_eV": 6.61, "onset_above_band_gap_eV": 0.33, "onset_of_direct_absorption_at_10_per_μm_eV": 7.23, "direct_absorption_at_589_nm_per_μm": 0, "efficiency_of_an_ideal_solar_cell_0.5_μm_thick_by_direct_absorption_percent": 0.0}, "ground_state": {"method": "r²SCAN", "program": "dft", "energy_above_hull_meV_per_atom": 0, "magnetic_order": "none"}, "notes_on_the_results": {"notes": ["Every transition is moved up by 1.11 eV, which makes the least direct gap 6.49 eV, as in HSE06. The band gap in HSE06 is 6.28 eV, and without phonons nothing is absorbed between the two.", "The transition across r²SCAN's least direct gap, at Γ, is forbidden or nearly so: its Kane energy 2|p|²/m is under 0.01 eV. The first transition at that point whose mean Kane energy is 1 eV or more lies 0.12 eV higher.", "Up to 13 eV, the mean ε₂, smoothed, has peaks of 5.1 at 8.6 eV and 4.2 at 11.7 eV."]}, "run_times": {"this_property": ["HSE06 single point with band energies (13 atoms, 25 k-points, bands at 1 k-point): 13 s on 16 vCPUs (AMD EPYC).", "r²SCAN single point with independent-particle optics, 2 runs (13 atoms, 108 k-points): 10 s (1 k-point for the optics, 42 empty bands) and 6.0 min (58 empty bands) on 4 vCPUs (AMD EPYC).", "Together these used 28 vCPU-minutes."]}}